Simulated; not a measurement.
{"formula": "LaRu2Ga5", "space_group": "Immm", "property": "plasma frequency and Fermi velocity", "method": {"name": "r²SCAN", "program": "The DFT code and BoltzTraP2 26.3.1", "known_error": "In our tests on 28 metals, its plasma frequencies missed the measured ones by 13% in the median and were mostly too high, most of all in the magnets Fe and FeSn, at 1.7 and 2.6 times the measured."}, "notes": ["BoltzTraP2 interpolated the bands from 244 irreducible k-points. The sums over the Fermi surface are at 300 K, without spin–orbit coupling. The plasma frequency is Drude's, unscreened. All electrons are taken to have one mean free path λ, which isn't calculated. Correlations that make electrons heavier are left out."], "values": {"plasma_frequency_eV": 3.91, "rms_fermi_velocity_1e5_m_per_s": 4.91, "resistivity_times_mean_free_path_1e-16_ohm_m2": 16.9, "lowest_plasma_frequency_eV": 2.89, "highest_plasma_frequency_eV": 4.98, "resistivity_times_mean_free_path_along_best_axis_1e-16_ohm_m2": 11.0, "resistivity_times_mean_free_path_along_worst_axis_1e-16_ohm_m2": 27.4}, "structure": {"cell": {"a": 4.053, "b": 6.991, "c": 10.322}, "sites": [["La", "2a", 0, 0, 0], ["Ru", "4j", 0.5, 0, 0.2683], ["Ga", "2d", 0.5, 0, 0.5], ["Ga", "8l", 0, 0.1943, 0.3496]], "relaxed_in": "r²SCAN", "starting_structure": "a calculated one from the Alexandria database"}, "ground_state": {"method": "r²SCAN", "program": "dft", "energy_above_hull_meV_per_atom": 90, "magnetic_order": "none"}, "notes_on_the_results": {"notes": ["The plasma frequency is 4.98 eV along a, 3.56 along b and 2.89 along c, with a root mean square of 3.91. On their own k-mesh, these sums have 0.44 states per eV and atom at the Fermi level.", "The resistivity times λ is 11.0 × 10⁻¹⁶ Ω m² along a, 20.0 along b and 27.4 along c, with a harmonic mean of 16.9."]}, "run_times": {"this_property": ["r²SCAN single point with band energies (8 atoms, 288 k-points, bands at 98 k-points): 38 s on 4 vCPUs (Intel Xeon).", "r²SCAN single point with band energies, 2 runs (8 atoms, 288 k-points): 15 s (bands at 244 k-points) and 18 s (bands at 320 k-points) on 16 vCPUs (Intel Xeon).", "BoltzTraP2, band interpolation and Boltzmann transport, 2 runs (8 atoms, 6 bands): 4 s (98 irreducible k-points) and 4 s (244 irreducible k-points) on 4 vCPUs (AMD EPYC).", "Together these used 12 vCPU-minutes."]}}